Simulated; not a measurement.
{"formula": "Ti3SnO", "space_group": "Pm-3m", "property": "magnetic moments under pressure", "method": {"name": "r²SCAN, from cells of slightly less and more volume with the shape and atoms relaxed, at 0 K", "program": "dft", "known_error": "In our tests of r²SCAN on three strongly magnetic metals, the net moment's fall with pressure was within 12% of the measured one in two of them, but three times too small in YFe₂, and in 29 crystals whose d ln m/d ln V was 1 or more, another meta-GGA found no magnetic order in half, and typically differed by a factor of two in the rest."}, "notes": ["The values leave out spin–orbit coupling.", "The remaining notes are on the crystal's structure and ground state.", "r²SCAN can give a metal moments that are too large, or that the real one lacks, and can choose the wrong order."], "caution": "The crystal's structure or ground state is in some doubt; see the notes after the results.", "structure": {"cell": {"a": 4.207}, "sites": [["Ti", "3c", 0, 0.5, 0.5], ["Sn", "1a", 0, 0, 0], ["O", "1b", 0.5, 0.5, 0.5]], "relaxed_in": "r²SCAN", "starting_structure": "a calculated one from the Open Quantum Materials Database"}, "values": {"log_moment_slope_with_log_volume": 1.33, "hydrostatic_bulk_modulus_GPa": 142}, "ground_state": {"method": "r²SCAN", "program": "dft", "energy_above_hull_meV_per_atom": 92, "magnetic_order": "ferromagnetic"}, "notes_on_the_results": {"notes": ["With 2% less and more volume (steps of 0.02 in ln V), and the shape and atoms relaxed, in the same magnetic order, the pressure changes by +2.99 and −2.69 GPa, which is a bulk modulus of 142 GPa.", "The integral of the spin density's size, which is 0.68 μB per atom, changes by −2.25% when squeezed and by +3.05% when stretched, so d ln m/d ln V is 1.33. The net moment changes by −0.071 and +0.096 μB per formula unit.", "The remaining notes are on the crystal's structure and ground state.", "Another structure of this formula, one from OQMD in space group Cmcm, lies 33 meV per atom below the crystal."]}, "run_times": {"this_property": ["r²SCAN relaxation in a fixed cell, 3 runs (5 atoms, 1,372 k-points, spin-polarised, 1 step): 7 s each on 16 vCPUs (AMD EPYC), summing to 21 s."]}}